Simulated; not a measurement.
{"formula": "Gd7Ti8O26", "space_group": "P1", "property": "Bader charges", "method": {"name": "r²SCAN+U (U = 1.4 eV on Ti), with Bader's analysis of the density", "program": "our DFT code", "known_error": "In our tests on over 100 crystals, our DFT code's and VASP's mean charges of an element differed by 0.01 e in the median, and by about 0.3 e at most, in perchlorates, where our DFT code's match a calculation with all the electrons."}, "notes": ["Sites are numbered by element in the order of the structure's list, and are given only where an element's atoms differ by 0.05 e or more.", "A Bader charge is not an oxidation state: in a salt it's usually smaller, and in an alloy it also counts how the atoms share the space.", "Our own script averages the atoms' charges, and gives any maximum of the density on a bond between two like atoms of a non-metal or metalloid to those atoms.", "The remaining notes are on the crystal's structure and ground state.", "In our tests on oxides, the gap in r²SCAN with a U missed measured ones by 0.5 eV on average, and was about as often too wide as too narrow.", "r²SCAN+U can choose the wrong magnetic order, or give one to a crystal that really has none."], "caution": "The crystal's structure or ground state is in some doubt; see the notes after the results.", "structure": {"cell": {"a": 7.191, "b": 7.257, "c": 10.25, "alpha": 89.46, "beta": 88.88, "gamma": 89.79}, "sites": [["Gd", "1a", 0, 0, 0], ["Gd", "1a", -0.01, 0.5085, 0.0003], ["Gd", "1a", 0.2204, 0.7599, 0.2679], ["Gd", "1a", 0.2523, 0.2314, 0.7361], ["Gd", "1a", 0.502, 0.5254, 0.5028], ["Gd", "1a", 0.5337, 0.0123, 0.4724], ["Gd", "1a", 0.762, 0.2563, 0.7324], ["Ti", "1a", 0.0127, 0.0138, 0.4963], ["Ti", "1a", 0.0336, 0.5167, 0.519], ["Ti", "1a", 0.2585, 0.7704, 0.756], ["Ti", "1a", 0.2606, 0.2604, 0.2432], ["Ti", "1a", 0.4993, 0.0238, 0.9956], ["Ti", "1a", 0.5064, 0.4722, 0.982], ["Ti", "1a", 0.7493, 0.7701, 0.7474], ["Ti", "1a", 0.751, 0.229, 0.2215], ["O", "1a", 0.0024, 0.2583, 0.8686], ["O", "1a", 0.0036, 0.7472, 0.8107], ["O", "1a", 0.0081, 0.2537, 0.1614], ["O", "1a", 0.0166, 0.7525, 0.1141], ["O", "1a", 0.0171, 0.7595, 0.4421], ["O", "1a", 0.0169, 0.2606, 0.5824], ["O", "1a", 0.1809, 0.4519, 0.3701], ["O", "1a", 0.2121, 0.0611, 0.3723], ["O", "1a", 0.2097, 0.9608, 0.6237], ["O", "1a", 0.2241, 0.5492, 0.629], ["O", "1a", 0.2888, 0.966, 0.8728], ["O", "1a", 0.3082, 0.0395, 0.1279], ["O", "1a", 0.3173, 0.4584, 0.1225], ["O", "1a", 0.3157, 0.5828, 0.8847], ["O", "1a", 0.4899, 0.7541, 0.3687], ["O", "1a", 0.4988, 0.2551, 0.8935], ["O", "1a", 0.5073, 0.2522, 0.6104], ["O", "1a", 0.5087, 0.7586, 0.6693], ["O", "1a", 0.5129, 0.2699, 0.3184], ["O", "1a", 0.7107, 0.9563, 0.8696], ["O", "1a", 0.7061, 0.0389, 0.118], ["O", "1a", 0.7012, 0.4356, 0.1082], ["O", "1a", 0.7041, 0.5587, 0.868], ["O", "1a", 0.7939, 0.542, 0.601], ["O", "1a", 0.8024, 0.9643, 0.6182], ["O", "1a", 0.8225, 0.1113, 0.3809]], "relaxed_in": "r²SCAN+U (U = 1.4 eV on Ti)", "starting_structure": "a calculated one from the Materials Project"}, "values": {"mean_charges_e": {"Gd": 2.17, "Ti": 2.34, "O": -1.3}, "charges_of_unlike_sites_e": {"Ti1": 2.42, "Ti2": 2.34, "Ti3": 2.41, "Ti4": 2.42, "Ti5": 2.04, "Ti6": 2.34, "Ti7": 2.41, "Ti8": 2.33, "O1": -1.4, "O2": -1.29, "O3": -1.31, "O4": -1.34, "O5": -1.26, "O6": -1.32, "O7": -1.29, "O8": -1.29, "O9": -1.29, "O10": -1.26, "O11": -1.31, "O12": -1.33, "O13": -1.29, "O14": -1.27, "O15": -1.35, "O16": -1.27, "O17": -1.39, "O18": -1.29, "O19": -1.32, "O20": -1.3, "O21": -1.22, "O22": -1.28, "O23": -1.31, "O24": -1.34, "O25": -1.3, "O26": -1.27}, "mean_basin_volumes_Å3": {"Gd": 14.6, "Ti": 7.7, "O": 14.2}}, "ground_state": {"method": "r²SCAN+U", "program": "our DFT code", "energy_above_hull_meV_per_atom": 74, "magnetic_order": "ferrimagnetic", "kind_of_order_is_decided_in_this_method": false}, "notes_on_the_results": {"notes": ["The remaining notes are on the crystal's structure and ground state.", "The magnetic order is undecided, since the lowest states are too close to rank with confidence."]}, "run_times": {"this_property": ["Our DFT code, r²SCAN+U single point with Bader charges (41 atoms, 72 k-points, spin-polarised): 7.0 min on 16 vCPUs (AMD EPYC)."]}}